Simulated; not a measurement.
{"formula": "K4CaMn3F12", "space_group": "Im-3m", "property": "refractive index and optical absorption", "method": {"name": "r²SCAN+U by independent particles, moved to HSE06's gap, without excitons, local fields, phonons or spin–orbit coupling", "program": "dft", "known_error": "We have no test on magnets, and in our tests on 54 other crystals with direct gaps over 1.2 eV, it missed the refractive index measured below the gap by 3% on average."}, "notes": ["In a magnet one shift for all transitions is crude, and those within an ion's own shell, which colour many such crystals, are missing.", "The onsets share the error of HSE06's gap. We have no test on such salts of divalent manganese, and in our tests on ten ionic halides without moments, to which it gave 4 to 6 eV, HSE06 was 1.1 to 2.6 eV narrower than the measured band gap.", "The remaining notes are on the crystal's structure and ground state.", "In our tests on five chlorides and bromides, the gap in r²SCAN with a U was up to 1.5 eV too narrow. We have tested no fluoride, whose gap may be several eV too narrow.", "r²SCAN+U can choose the wrong magnetic order, or give one to a crystal that really has none."], "values": {"refractive_index_at_long_wavelengths": 1.45, "electronic_permittivity": 2.11, "refractive_index_at_589_nm": 1.46, "abbe_number": 79, "onset_of_direct_absorption_at_1_per_μm_eV": 6.51, "onset_above_band_gap_eV": 1.58, "onset_of_direct_absorption_at_10_per_μm_eV": 7.62, "direct_absorption_at_589_nm_per_μm": 0, "efficiency_of_an_ideal_solar_cell_0.5_μm_thick_by_direct_absorption_percent": 0.0}, "structure": {"cell": {"a": 8.5}, "sites": [["K", "8c", 0.25, 0.25, 0.25], ["Ca", "2a", 0, 0, 0], ["Mn", "6b", 0, 0.5, 0.5], ["F", "12d", 0.25, 0, 0.5], ["F", "12e", 0.2572, 0, 0]], "relaxed_in": "r²SCAN+U (U = 1.7 eV on Mn)", "starting_structure": "a calculated one from the Alexandria database"}, "ground_state": {"method": "r²SCAN+U", "program": "dft", "energy_above_hull_meV_per_atom": 12, "magnetic_order": "antiferromagnetic"}, "notes_on_the_results": {"notes": ["Every transition is moved up by 1.02 eV, which makes the least direct gap 5.10 eV, as in HSE06. The band gap in HSE06 is 4.94 eV, and without phonons nothing is absorbed between the two. The calculated cell, of 40 atoms, is nearly 8 copies of a smaller one, whose bands it folds together, so the least direct gap here may be an indirect gap of that smaller cell.", "The transition across r²SCAN+U's least direct gap is forbidden or nearly so: its Kane energy 2|p|²/m is under 0.01 eV. No transition at that point up to 3.0 eV higher has a mean Kane energy of 1 eV.", "Direct absorption that is under 1 per μm, but can still matter in a thick piece, begins at the least direct gap of 5.10 eV.", "Up to 12 eV, the mean ε₂, smoothed by 0.1 eV, has peaks of 0.82 at 7.9 eV and 1.8 at 10.3 eV."]}, "run_times": {"this_property": ["HSE06 single point with band energies (40 atoms, 3×3×3 k-mesh, bands at 3 k-points, spin-polarised): 2.0 min on 32 vCPUs (Intel Xeon).", "r²SCAN+U single point with independent-particle optics (40 atoms, 54 k-points, 342 bands, k·p interpolation between the k-points, spin-polarised): 98 s on 16 vCPUs (Intel Xeon).", "r²SCAN+U single point with independent-particle optics (40 atoms, 54 k-points, 1 k-point for the optics, 112 empty bands, spin-polarised): 65 s on 16 vCPUs (Intel Xeon).", "Together these used 1.8 vCPU-hours."]}}